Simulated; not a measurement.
{"formula": "Eu3GaO6", "space_group": "Cmc2_1", "property": "orbital make-up of the electronic states", "method": {"name": "r²SCAN, with Löwdin's projections of the states", "program": "our DFT code", "known_error": "In our tests on 61 crystals, our DFT code and VASP agreed within 0.05 eV on a centre and 1 point on a share nine times in ten, but another choice of orbitals often changes a share by 10 to 60% of itself, and typically moves a centre by 0.1 eV, or by 0.3 for an early metal's d and 0.7 for a metal's p."}, "notes": ["Our DFT code projects the states on free atoms' orbitals, made orthogonal by Löwdin's method, and our own script averages over energy, so counts and shares are approximate.", "A shell's centre is the mean energy of the middle 80% of its filled states, over all its element's atoms, and its marks are the means around their 10% and 90% points. Its count includes its share of the bonds, so a formally empty shell has one too.", "What a shell has below the lowest energy that is counted, as in the 2s bands of N, O and F, is left out, so its count can be short.", "Energies are from the valence-band top, and states are counted down to −12 eV, or −17 for Ga 4s. A shell may have gaps between its marks, so its centre is a mean and needn't be a level. Weight in a distant band can pull a mark far out, and the centre too.", "The shares of the highest filled and the lowest empty state are means over any states that are degenerate with them. Those within 0.3 eV can differ, since a flatter band nearby can outweigh that state.", "The rest of the states lies in shells that aren't named, such as most elements' outer s, or in no orbital, as between the atoms. Most metals' empty p shells aren't projected on, so their neighbours' counts and shares take in part of that weight.", "The d shell of Eu is wide enough to take in part of the neighbours' states, so its weight in the filled states can be too high.", "These states are calculated without spin–orbit coupling, which would split Eu 4f.", "The remaining notes are on the crystal's structure and ground state.", "r²SCAN puts Eu's filled 4f levels too high, which narrows the gap of a compound of divalent Eu or closes it, and its volume can be 5% too small. It also binds trivalent Eu too weakly, by about 0.6 eV for each Eu atom beyond its usual error, in our test against measurement.", "Beside the open 4f shell of trivalent Ce, Eu or Yb, the gap in r²SCAN usually opens at the 4f levels, and was 4 to 8 times too narrow in our tests on five oxides.", "r²SCAN can choose the wrong magnetic order, or give one to a crystal that really has none."], "caution": "The crystal's structure or ground state is in some doubt; see the notes after the results.", "structure": {"cell": {"a": 9.028, "b": 11.371, "c": 5.489}, "sites": [["Eu", "4a", 0, 0.1053, 0], ["Eu", "8b", 0.1928, 0.3939, 0.0399], ["Ga", "4a", 0, 0.308, 0.5778], ["O", "4a", 0, 0.2859, 0.247], ["O", "4a", 0, 0.4581, 0.7134], ["O", "8b", 0.1542, 0.237, 0.7517], ["O", "8b", 0.1597, 0.0156, 0.2725]], "relaxed_in": "r²SCAN", "starting_structure": "a measured one from the Crystallography Open Database"}, "values": {"filled_shells": {"Eu 5d": {"electrons_per_atom": 1.1, "centre_eV": -2.95, "lower_mark_eV": -4.4, "upper_mark_eV": -1.6}, "Eu 4f": {"electrons_per_atom": 6.2, "centre_eV": -1.07, "lower_mark_eV": -2.0, "upper_mark_eV": -0.4}, "Ga 4s": {"electrons_per_atom": 0.5, "centre_eV": -5.76, "lower_mark_eV": -7.9, "upper_mark_eV": -4.4}, "Ga 4p": {"electrons_per_atom": 0.8, "centre_eV": -3.63, "lower_mark_eV": -4.3, "upper_mark_eV": -2.3}, "O 2p": {"electrons_per_atom": 4.8, "centre_eV": -2.43, "lower_mark_eV": -4.1, "upper_mark_eV": -1.2}}, "shares_within_0.3_eV_of_the_valence_band_top_percent": {"Eu 4f": 64, "O 2p": 32, "Eu 5d": 2, "the rest": 2}, "shares_within_0.3_eV_of_the_conduction_band_bottom_percent": {"Eu 4f": 84, "O 2p": 13, "Eu 5d": 1, "the rest": 2}, "shares_of_the_highest_filled_state_percent": {"Eu 4f": 57, "O 2p": 39, "Eu 5d": 1, "the rest": 2}, "shares_of_the_lowest_empty_state_percent": {"Eu 4f": 91, "O 2p": 6, "Eu 5d": 1, "the rest": 2}, "other_spins_edge_below_the_valence_band_top_eV": 1.01, "other_spins_edge_above_the_conduction_band_bottom_eV": 3.34, "top_and_bottom_have_opposite_spins": false}, "ground_state": {"method": "r²SCAN", "program": "our DFT code", "energy_above_hull_meV_per_atom": 0, "magnetic_order": "ferromagnetic"}, "notes_on_the_results": {"notes": ["The remaining notes are on the crystal's structure and ground state.", "Its Eu has a moment of about 6 μB, which marks it as trivalent, or nearly so. The real trivalent ion has no moment in its ground state, since its orbital moment, which is left out here, cancels its spin. r²SCAN also puts its one empty majority-spin 4f level at or just above the Fermi level, which closes any real gap or makes it far too narrow."]}, "run_times": {"this_property": ["Our DFT code, r²SCAN single point with density of states (20 atoms, 96 k-points, 640-point k-mesh for the density of states, spin-polarised): 4.2 min on 16 vCPUs (AMD EPYC)."]}}